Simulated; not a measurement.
{"formula": "CsRb2IrF6", "space_group": "Pmmn", "property": "Mössbauer parameters", "of": {"nucleus": "193Ir"}, "method": {"name": "r²SCAN", "program": "dft", "known_error": "These runs use's own PAW data, which differ from the ground state's."}, "notes": ["Spin–orbit coupling is left out, which can move the gradients at and beside Ir. In our tests it moved some heavy elements' by next to nothing, and Bi's in Bi₂Se₃ by over half.", "The remaining notes are on the crystal's structure and ground state.", "In our tests on compounds of Rh, Ir, Pd, Pt or Au with oxygen or a halogen, the gap in r²SCAN was typically 30 to 50% narrower than HSE06's, which may itself be too wide.", "With spin–orbit coupling a gap in r²SCAN is usually too narrow, so it needn't be nearer the real one than the gap without."], "structure": {"origin_choice": 2, "cell": {"a": 6.028, "b": 9.223, "c": 7.759}, "sites": [["Cs", "2a", 0.25, 0.25, 0.1657], ["Rb", "4e", 0.25, 0.0394, 0.6652], ["Ir", "2b", 0.25, 0.75, 0.3251], ["F", "4e", 0.25, 0.5312, 0.3223], ["F", "4f", 0.5129, 0.25, 0.8574], ["F", "4f", 0.519, 0.25, 0.485]], "relaxed_in": "r²SCAN", "starting_structure": "a calculated one from the Alexandria database"}, "values": {"sites": {"Ir": {"isomer_shift_mm_per_s": -3.03, "quadrupole_splitting_mm_per_s": 0.12, "Vzz_1e21_V_per_m2": 0.74, "asymmetry": 0.2, "Vzz_axis": "along b (towards a neighbouring F)"}}}, "ground_state": {"method": "r²SCAN", "program": "dft", "energy_above_hull_meV_per_atom": 34, "magnetic_order": "none"}, "notes_on_the_results": {"notes": ["The parameters are for atoms at rest. Velocities are for the γ ray of 73 keV. The splitting has the sign of eQVzz, for the ground level's tabulated quadrupole moment Q of +751 mb (Stone, IAEA, INDC(NDS)-0833, 2021).", "By Löwdin's projections in the DFT code, Ir's d orbitals hold 7.18 electrons, and dxy + dx²−y² − (dxz + dyz)/2 − dz² is 0.00, with z along the axis of Vzz. These counts move charge from anions to cations, so they compare only between sites with like neighbours, and to about 0.03 electron. A positive imbalance makes Vzz more positive, but uneven p orbitals, which aren't counted, often outweigh it.", "The isomer shift is against Ir metal, from the density at the nucleus by a straight line that is fitted to the measured shifts of 7 sites. So few sites make the known error itself unsure, and five of them are complex ions, which we calculated in salts of our own choice."]}, "run_times": {"this_property": ["r²SCAN single point with electric field gradients (20 atoms, 90 k-points): 22 s on 4 vCPUs (Intel Xeon).", "r²SCAN single point (20 atoms, 90 k-points): 38 s on 4 vCPUs (Intel Xeon).", "Together these used 4.0 vCPU-minutes."]}}